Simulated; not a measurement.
{"formula": "Ta3W2Pd", "space_group": "P4/mmm", "property": "orbital make-up of the electronic states", "method": {"name": "r²SCAN, with Löwdin's projections of the states", "program": "our DFT code", "known_error": "In our tests on 61 crystals, our DFT code and VASP agreed within 0.05 eV on a centre and 1 point on a share nine times in ten, but another choice of orbitals often changes a share by 10 to 60% of itself, and typically moves a centre by 0.1 eV, or by 0.3 for an early metal's d and 0.7 for a metal's p."}, "notes": ["Our DFT code projects the states on free atoms' orbitals, made orthogonal by Löwdin's method, and our own script averages over energy, so counts and shares are approximate.", "A shell's centre is the mean energy of the middle 80% of its filled states, over all its element's atoms, and its marks are the means around their 10% and 90% points. Its count includes its share of the bonds, so a formally empty shell has one too.", "Energies are from the Fermi level, and states are counted down to −12 eV, or −17 for Ta 5d and W 5d. A shell may have gaps between its marks, so its centre is a mean and needn't be a level. Weight in a distant band can pull a mark far out, and the centre too.", "Densities of states are of both spins, and are converged to about 5%, except beside narrow peaks and in dips. Those at the Fermi level are averaged over about 0.1 eV, so beside a steep edge they take in its tail.", "The rest of the states lies in shells that aren't named, such as most elements' outer s, or in no orbital, as between the atoms. Most metals' empty p shells aren't projected on, so their neighbours' counts and shares take in part of that weight.", "These states are calculated without spin–orbit coupling, which would split Ta 5d and W 5d."], "structure": {"cell": {"a": 3.252, "c": 9.522}, "sites": [["Ta", "1a", 0, 0, 0], ["Ta", "2g", 0, 0, 0.327], ["W", "2h", 0.5, 0.5, 0.1709], ["Pd", "1d", 0.5, 0.5, 0.5]], "relaxed_in": "r²SCAN", "starting_structure": "a calculated one from the Alexandria database"}, "values": {"filled_shells": {"Ta 5d": {"electrons_per_atom": 3.9, "centre_eV": -2.6, "lower_mark_eV": -5.0, "upper_mark_eV": -0.7}, "W 5d": {"electrons_per_atom": 5.1, "centre_eV": -2.34, "lower_mark_eV": -4.6, "upper_mark_eV": -0.7}, "Pd 4d": {"electrons_per_atom": 9.1, "centre_eV": -4.18, "lower_mark_eV": -5.4, "upper_mark_eV": -2.1}}, "states_at_the_fermi_level_per_eV_per_atom": 0.85, "mean_states_per_eV_per_atom_in_ranges_from_the_fermi_level": {"−1.5 to 0 eV": 0.84, "−0.3 to 0 eV": 0.72, "0 to 0.3 eV": 1.03, "0 to 1.5 eV": 0.6}, "shares_at_the_fermi_level_percent": {"Ta 5d": 50, "W 5d": 25, "Pd 4d": 9, "the rest": 16}, "states_at_the_fermi_level_per_eV_per_atom_of_its_element": {"Ta 5d": 0.84, "W 5d": 0.63, "Pd 4d": 0.48}}, "ground_state": {"method": "r²SCAN", "program": "our DFT code", "energy_above_hull_meV_per_atom": 80, "magnetic_order": "none"}, "notes_on_the_results": {"notes": ["Within 1.5 eV of the Fermi level the density of states, per eV and atom and averaged over about 0.1 eV, is highest (1.29) at −1.45 eV. It stays above half of that from −2.98 to −0.63 eV, which reaches beyond those 1.5 eV. Within 1.5 eV of the Fermi level it is lowest (0.34) at +1.20 eV."]}, "run_times": {"this_property": ["Our DFT code, r²SCAN single point with density of states (6 atoms, 484 k-points, 2,800-point k-mesh for the density of states): 70 s on 4 vCPUs (Intel Xeon)."]}}